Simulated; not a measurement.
{"formula": "CoPdF6", "space_group": "R-3", "property": "quasiparticle band gap", "method": {"name": "G₀W₀ from HSE06, without phonons or spin–orbit coupling, but for the values that name the coupling", "program": "VASP 6.6.1", "known_error": "In our tests on 15 magnetic insulators of 3d metals, G₀W₀ from HSE06 was within 0.45 eV of the measured gap, mostly an optical one, in five of divalent manganese, and 0.8 to 1.8 eV too wide in the others, but in one more, which r²SCAN leaves nearly without a gap, it was 1.1 eV too narrow."}, "notes": ["The d orbitals of Co are filled as in the ground state, but neither HSE06 nor G₀W₀ has a U.", "The least direct gap is taken within one spin.", "Excitations within a partly filled d shell can absorb light far below this gap.", "VASP gives the quasiparticle levels, in the ground state's magnetic order, and our own scripts extrapolate them in k-points and basis and interpolate them between k-points.", "Coordinates of k are in the reciprocal axes of the conventional cell.", "The remaining notes are on the crystal's structure and ground state.", "r²SCAN+U can choose the wrong magnetic order, or give one to a crystal that really has none."], "values": {"band_gap_eV": 2.67, "gap_type": null, "valence_top_at": "zone-boundary point k = (0, 0, 1.5)", "conduction_bottom_at": "zone-boundary point k = (0, 0.5, 1)", "least_direct_gap_eV": 2.78, "least_direct_gap_at": "zone-boundary point k = (0, 0.5, 1)", "numerical_error_eV": 0.08, "band_gap_with_spin_orbit_eV": 2.68, "band_gap_in_HSE06_eV": 2.14, "distance_between_the_two_spins'_valence_tops_eV": 1.55, "distance_between_the_two_spins'_conduction_bottoms_eV": 0.06, "quasiparticle_weight_at_valence_top": 0.62, "quasiparticle_weight_at_conduction_bottom": 0.72}, "structure": {"cell": {"a": 4.966, "c": 13.575}, "sites": [["Co", "3a", 0, 0, 0], ["Pd", "3b", 0, 0, 0.5], ["F", "18f", 0.0077, 0.3573, 0.2486]], "relaxed_in": "r²SCAN+U (U = 2.3 eV on Co)", "starting_structure": "a calculated one from the Alexandria database"}, "ground_state": {"method": "r²SCAN+U", "program": "our DFT code", "energy_above_hull_meV_per_atom": 0, "band_gap_eV": 1.44, "magnetic_order": "ferromagnetic"}, "notes_on_the_results": {"notes": ["The valence top is in the minority spin, and the conduction bottom in the other.", "The valence top of the minority spin lies 1.55 eV above the other spin's, and the conduction bottom of the majority spin lies 0.06 eV below the other spin's. So either spin may have the conduction bottom, whichever is named here. The two bottoms lie 0.03 eV apart in r²SCAN+U and 0.04 eV apart in HSE06.", "By their charge within the atoms' spheres, the states at the top are 84% Co d, and those at the bottom 56% Pd d and 30% F p. In these runs HSE06's own gap is 2.14 eV. The electrons' permittivity ε∞, in the RPA on HSE06's orbitals, is 3.5 on the finest mesh. The quasiparticles' weights Z are 0.62 at the top and 0.72 at the bottom.", "Convergence: meshes of 8 and 16 k-points, with the screening and the empty bands cut off at 100 eV, put the two edge states 2.71 eV apart. Extrapolating the mesh changes that by +0.01 eV, and extrapolating the basis by −0.04 eV. These steps are numerical, and only their sum is G₀W₀'s gap. The basis's effect was found on a coarse mesh, with cutoffs of up to 400 eV, and carried to these states by a fit on their orbitals. The gap's numerical error is about ±0.08 eV, mostly from the basis. The error of the conduction bottoms' distance is about ±0.06 eV.", "With spin–orbit coupling and the spins along c, the gap is 2.68 eV and the two spins' conduction bottoms lie 0.06 eV apart. The shifts are those of like states in self-consistent r²SCAN+U, at the edges' k-points and others near them in energy. That run has a U of 4 eV, starts from the collinear filling of the d orbitals, and tries no other."]}, "run_times": {"this_property": ["Our DFT code, r²SCAN+U single point with band energies (8 atoms, 8×8×8 k-mesh, bands at 1 k-point, spin-polarised): 19 s on 4 vCPUs (Intel Xeon)."]}}